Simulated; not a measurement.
{"formula": "ScIr3", "space_group": "Pm-3m", "property": "Raman spectrum", "method": {"name": "harmonic modes at Γ, from force constants by perturbation theory in r²SCAN", "program": "The DFT code, with our own scripts for the modes and their symmetries", "known_error": "In our tests on 8 metals, half of 23 measured Raman lines were met within 2.1%, but three were 13 to 15% off."}, "notes": ["The k-points can move a metal's low modes far: in our tests a denser mesh raised one by half in one metal, and made a large imaginary one real in another.", "The values leave out spin–orbit coupling."], "values": {"lines_allowed_by_symmetry": 0, "strongest_line_cm-1": null, "strongest_line_percent_of_area": null, "strongest_line_efficiency_1e-9_per_cm_per_sr": 0, "total_efficiency_1e-9_per_cm_per_sr": 0, "lines": [], "optical_modes_by_where_symmetry_allows_them": {"infrared": "2T1u", "neither Raman nor infrared": "T2u"}}, "structure": {"cell": {"a": 3.918}, "sites": [["Sc", "1a", 0, 0, 0], ["Ir", "3c", 0, 0.5, 0.5]], "relaxed_in": "r²SCAN", "starting_structure": "a calculated one from the Materials Project"}, "ground_state": {"method": "r²SCAN", "program": "dft", "energy_above_hull_meV_per_atom": 6, "magnetic_order": "none"}, "notes_on_the_results": {"notes": ["There is no first-order Raman line. Weaker scattering by pairs of phonons isn't calculated.", "A separate calculation of its harmonic spectrum, by frozen waves, found no imaginary mode at its own wavevectors."]}, "run_times": {"this_property": ["r²SCAN DFPT Γ-point phonons with their ground state (4 atoms, 3,456 k-points): 2.4 min on 16 vCPUs (AMD EPYC)."]}}